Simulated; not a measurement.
{"formula": "Mn2Sb3O5I3", "space_group": "P-1", "property": "refractive index and optical absorption", "method": {"name": "r²SCAN+U+rVV10 by independent particles, moved to HSE06's gap, without excitons, local fields, phonons or spin–orbit coupling", "program": "dft", "known_error": "We have no test on magnets, and in our tests on 54 other crystals with direct gaps over 1.2 eV, it missed the refractive index measured below the gap by 3% on average."}, "notes": ["The onsets share the error of HSE06's gap. We have no test on such magnets, and in our tests on 44 magnetic insulators of 3d metals HSE06 missed the measured gap by 0.7 eV on average.", "Coordinates of k are in the reciprocal axes of the conventional cell.", "The remaining notes are on the crystal's structure and ground state.", "In our tests on oxides of divalent Mn or Ni, the gap in r²SCAN with a U was mostly too narrow, by up to 1.8 eV.", "r²SCAN+U+rVV10 can choose the wrong magnetic order, or give one to a crystal that really has none."], "caution": "Some of these results are doubtful; see the notes after them.", "values": {"refractive_index_at_long_wavelengths": 2.26, "electronic_permittivity": 5.09, "refractive_index_at_589_nm": 2.39, "refractive_index_at_589_nm_by_polarisation": {"at 42° from c": 2.26, "at 48° from b": 2.4, "nearly perpendicular to the bc plane": 2.52}, "birefringence_at_long_wavelengths": 0.186, "birefringence_at_589_nm": 0.268, "abbe_number": 11, "onset_of_direct_absorption_at_1_per_μm_eV": 3.07, "onset_above_band_gap_eV": 0.3, "onset_of_direct_absorption_at_10_per_μm_eV": 3.34, "direct_absorption_at_589_nm_per_μm": 0, "efficiency_of_an_ideal_solar_cell_0.5_μm_thick_by_direct_absorption_percent": 4.9}, "structure": {"cell": {"a": 6.406, "b": 9.617, "c": 10.262, "alpha": 95.89, "beta": 107.2, "gamma": 92.39}, "sites": [["Mn", "2i", 0.2192, 0.417, 0.5002], ["Mn", "2i", 0.2493, 0.708, 0.7589], ["Sb", "2i", 0.2118, 0.434, 0.166], ["Sb", "2i", 0.2663, 0.7319, 0.4126], ["Sb", "2i", 0.2736, 0.1397, 0.2873], ["O", "2i", 0.0864, 0.3128, 0.2829], ["O", "2i", 0.1511, 0.6291, 0.5378], ["O", "2i", 0.356, 0.5413, 0.3545], ["O", "2i", 0.416, 0.2451, 0.4738], ["O", "2i", 0.4167, 0.2759, 0.1968], ["I", "2i", 0.1926, 0.8044, 0.0317], ["I", "2i", 0.2513, 0.4088, 0.8034], ["I", "2i", 0.2629, 0.9874, 0.6686]], "relaxed_in": "r²SCAN+U+rVV10 (U = 1.7 eV on Mn)", "starting_structure": "a calculated one from the Materials Project"}, "ground_state": {"method": "r²SCAN+U+rVV10", "program": "dft", "energy_above_hull_meV_per_atom": 0, "magnetic_order": "antiferromagnetic"}, "notes_on_the_results": {"notes": ["Every transition is moved up by 0.69 eV, which makes the least direct gap 2.81 eV, as in HSE06. The band gap in HSE06 is 2.77 eV, and without phonons nothing is absorbed between the two.", "The transition across r²SCAN+U+rVV10's least direct gap, at a point near k = (−0.45, 0.19, 0.11), is weak: its Kane energy 2|p|²/m is 0.05 eV, as a mean over polarisations. The first transition at that point whose mean Kane energy is 1 eV or more lies 1.21 eV higher.", "Some polarisation reaches 1 per μm at 2.88 eV, and at 3.29 eV all of them do, a spread of 0.42 eV. The first polarisation lies at 6° from a and the last at 40° from c, 83° apart.", "Up to 10 eV, the mean ε₂, smoothed by 0.1 eV, has a peak of 6.6 at 5.2 eV.", "Sunlight (AM1.5G) offers 3.3 mA/cm² above the band gap of 2.77 eV, of which a film 500 nm thick on a mirror, with no reflection at its front, absorbs 2.1. With only the radiative loss of a perfect absorber with that gap, a film's efficiency would be 4.9%.", "In a magnet one shift for all transitions is crude, and those within an ion's own shell, which colour many such crystals, are missing. Local fields would lower the index and the absorption most for light polarised perpendicular to its chains. If p, d or f levels of Sb and I form a band edge, spin–orbit coupling mixes them, which can brighten a weak or forbidden transition, though not one that parity forbids, and can shrink the spread between polarisations.", "Spin–orbit coupling, which is left out, narrows the band gap by an estimated 0.07 eV, and may move the onsets by as much. The Abbe number would be lower, with the edge so near to blue light."]}, "run_times": {"this_property": ["HSE06 single point with band energies (26 atoms, 16 k-points, bands at 6 k-points, spin-polarised): 95 s on 32 vCPUs (AMD EPYC).", "r²SCAN+U+rVV10 single point with independent-particle optics (26 atoms, 72 k-points, 287 bands, k·p interpolation between the k-points, spin-polarised): 6.2 min on 16 vCPUs (AMD EPYC).", "r²SCAN+U+rVV10 single point with independent-particle optics (26 atoms, 72 k-points, 1 k-point for the optics, 64 empty bands, spin-polarised): 4.2 min on 16 vCPUs (AMD EPYC).", "Together these used 3.6 vCPU-hours."]}}